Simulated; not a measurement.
{"formula": "La3AgGeS7", "space_group": "P6_3", "property": "electric field gradients and quadrupole couplings", "method": {"name": "r²SCAN", "program": "dft", "known_error": "In our tests on 74 crystals, 83 quadrupole couplings of various elements lay typically 10% from the measured ones, and within 25% four times in five, though small ones can be far off."}, "notes": ["The gradients are for atoms at rest. Vzz is the tensor's principal value of largest size. A coupling is the size of eQVzz/h, for the isotope's tabulated quadrupole moment Q (Stone, IAEA, INDC(NDS)-0833, 2021). A site's number counts its element's sites in the structure's order.", "The remaining notes are on the crystal's structure and ground state.", "r²SCAN puts Cu's and Ag's filled d levels too high, so such a compound's gap is typically 0.6 to 1.1 eV too narrow, and can close."], "caution": "Some of these results are doubtful; see the notes after them.", "values": {"sites": {"Ag": {"Vzz_1e21_V_per_m2": 16.2, "asymmetry": 0.0}, "La": {"Vzz_1e21_V_per_m2": -7.07, "asymmetry": 0.96, "Vzz_axis": "at 26° to its shortest bond (to S)", "isotope": "139La", "quadrupole_coupling_size_MHz": 35.2, "highest_NQR_line_MHz": 6.8}, "Ge": {"Vzz_1e21_V_per_m2": -2.54, "asymmetry": 0.0, "isotope": "73Ge", "quadrupole_coupling_size_MHz": 12.1, "highest_NQR_line_MHz": 2.01}, "S1": {"Vzz_1e21_V_per_m2": 13.8, "asymmetry": 0.0, "isotope": "33S", "quadrupole_coupling_size_MHz": 23.2, "highest_NQR_line_MHz": 11.6}, "S2": {"Vzz_1e21_V_per_m2": 3.97, "asymmetry": 0.5, "isotope": "33S", "quadrupole_coupling_size_MHz": 6.66, "highest_NQR_line_MHz": 3.47}, "S3": {"Vzz_1e21_V_per_m2": 13.7, "asymmetry": 0.05, "isotope": "33S", "quadrupole_coupling_size_MHz": 22.9, "highest_NQR_line_MHz": 11.5}}}, "structure": {"cell": {"a": 10.502, "c": 5.877}, "sites": [["Ag", "2a", 0, 0, 0], ["La", "6c", 0.1238, 0.359, 0.0424], ["Ge", "2b", "1/3", "2/3", 0.6284], ["S", "2b", "1/3", "2/3", 0.2566], ["S", "6c", 0.0908, 0.2646, 0.5275], ["S", "6c", 0.1114, 0.5892, 0.7787]], "relaxed_in": "r²SCAN", "starting_structure": "a calculated one from the Materials Project"}, "ground_state": {"method": "r²SCAN", "program": "dft", "energy_above_hull_meV_per_atom": 0, "magnetic_order": "none"}, "notes_on_the_results": {"notes": ["Where the asymmetry is near 1, Vzz's sign and axis say little."]}, "run_times": {"this_property": ["r²SCAN single point with electric field gradients (24 atoms, 112 k-points): 16 s on 16 vCPUs (AMD EPYC)."]}}